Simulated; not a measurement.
{"formula": "LaNiRhSbP", "space_group": "P4/nmm", "property": "relaxed structure and formation energy", "method": {"name": "r²SCAN", "program": "dft", "known_error": "On compounds other than oxides and halides in our tests, it missed measured formation enthalpies by 0.06 eV per atom and volumes by 1.6% on average. Its competing phases and elements may have used any of our builds. Put on one zero, their energies agreed within 0.13 meV per atom in nine of ten, but about one magnetic run in fifty ended in another state."}, "notes": ["A learned potential took the relaxation's first steps, and DFT finished it. No distortion of lower symmetry was looked for, except any that an order of spins or orbitals brings, so the crystal may be unstable against one.", "The values with spin–orbit coupling rest on a further run, with no atom moved and the spins started along c. All the others leave it out.", "The hull is built from a list of measured and predicted phases of these elements, in the same method. Most of those were relaxed by a learned potential and then loosely by DFT, which in a few left the potential's cell as it was.", "In our tests the cohesive energies of 22 transition metals missed by 0.4 eV per atom on average, and a compound carries its elements' errors in proportion.", "The states at the Fermi level are averaged over about 0.1 eV.", "Our list of phases has no other structure of this formula, so none was compared.", "The magnetic orders were compared without spin–orbit coupling, which is strong on Rh, and can change which is lowest."], "caution": "Some of these results are doubtful; see the notes after them.", "values": {"formation_energy_eV_per_atom": -0.927, "energy_above_hull_meV_per_atom": 120, "cohesive_energy_eV_per_atom": 4.92, "band_gap_eV": 0.0, "states_at_fermi_level_per_eV_per_atom": 0.43, "unenhanced_sommerfeld_coefficient_mJ_per_K2_per_mol_of_atoms": 1.01, "density_g_per_cm3": 8.2, "volume_Å3_per_atom": 18.36, "magnetic_order": "antiferromagnetic", "kind_of_order_is_decided_in_this_method": false, "net_moment_μB_per_formula_unit": 0.0, "formation_energy_with_spin_orbit_eV_per_atom": -0.925, "band_gap_with_spin_orbit_eV": 0.0, "states_at_fermi_level_with_spin_orbit_per_eV_per_atom": 0.44, "dimensions_of_bonding": 3, "is_polar": false, "nearest_neighbours_Å": {"Ni–P": 2.24, "Rh–P": 2.5, "Ni–Sb": 2.6, "La–Rh": 3.16}, "neighbours": {"La": "4 Rh at 3.16 Å, 4 P at 3.20 Å, 4 Ni at 3.26 Å and 4 Sb at 3.43 Å [1 more P at 3.62 Å]", "Ni": "1 P at 2.24 Å, 4 Sb at 2.60 Å and 4 La at 3.26 Å", "Rh": "4 P at 2.50 Å, 4 Rh at 3.03 Å and 4 La at 3.16 Å [RhP₄ tetrahedron, angles 106 to 118°]", "Sb": "4 Ni at 2.60 Å, 4 Sb at 3.03 Å and 4 La at 3.43 Å [distorted cuboctahedron]", "P": "1 Ni at 2.24 Å, 4 Rh at 2.50 Å and 4 La at 3.20 Å"}, "lowest_mixture_of_other_formulas": [{"formula": "LaNi5P3", "space_group": "Cmcm", "share_of_atoms": 0.36, "formation_energy_eV_per_atom": -0.864, "structure_is_from": "the Materials Project"}, {"formula": "LaSb", "space_group": "Fm-3m", "share_of_atoms": 0.28, "formation_energy_eV_per_atom": -1.534, "structure_is_from": "the Materials Project"}, {"formula": "Rh2P", "space_group": "Fm-3m", "share_of_atoms": 0.24, "formation_energy_eV_per_atom": -0.844, "structure_is_from": "the Materials Project"}, {"formula": "La2Rh3Sb4", "space_group": "Pnma", "share_of_atoms": 0.09, "formation_energy_eV_per_atom": -0.991, "structure_is_by_analogy": true}, {"formula": "RhSb2", "space_group": "P2_1/c", "share_of_atoms": 0.03, "formation_energy_eV_per_atom": -0.505, "structure_is_from": "the Materials Project"}], "energy_above_that_mixture_meV_per_atom": 120}, "structure": {"origin_choice": 2, "cell": {"a": 4.282, "c": 10.012}, "sites": [["La", "2c", 0.25, 0.25, 0.2318], ["Ni", "2c", 0.25, 0.25, 0.6472], ["Rh", "2a", 0.75, 0.25, 0], ["Sb", "2b", 0.75, 0.25, 0.5], ["P", "2c", 0.25, 0.25, 0.8706]], "relaxed_in": "r²SCAN", "before_relaxation": {"source": "a calculated one from the Open Quantum Materials Database", "space_group": "P4/nmm", "origin_choice": 2, "cell": {"a": 4.255, "c": 10.207}, "sites": [["La", "2c", 0.25, 0.25, 0.2322], ["Ni", "2c", 0.25, 0.25, 0.651], ["Rh", "2a", 0.75, 0.25, 0], ["Sb", "2b", 0.75, 0.25, 0.5], ["P", "2c", 0.25, 0.25, 0.8691]]}}, "notes_on_the_results": {"notes": ["Through its 4 P, La shares edges with 4 La and 4 Rh, and corners with 4 La (La–P–La 143°) and 8 Rh. Through its 4 P, Rh shares edges with 4 La and 4 Rh, and corners with 8 La and 4 Rh (Rh–P–Rh 118°). That count leaves out Ni and Sb.", "The formation energy is relative to double hcp La, ferromagnetic fcc Ni, fcc Rh, rhombohedral Sb and black P (measured enthalpies usually start from red P or else from white P, which lies higher).", "The magnetic order is undecided, since the lowest states are too close to rank with confidence. DFT often gives a metal weak moments that the real one lacks, so this one's may not be real."]}, "run_times": {"relaxation_and_ground_state": ["The learned potential PET-OMat, first guess at the structure, which DFT may not use (10 atoms): 12 s on 4 vCPUs (AMD EPYC).", "r²SCAN single point, 6 runs (10 atoms): from 8 s (192 k-points, light settings) to 25 s (192 k-points, spin-polarised, light settings) on 4 vCPUs (Intel Xeon), summing to 1.8 min.", "r²SCAN single point, 7 runs (spin-polarised): from 10 s (10 atoms, 512 k-points) to 82 s (40 atoms, 48 k-points, light settings) on 16 vCPUs, summing to 3.1 min.", "r²SCAN relaxation, 7 runs (spin-polarised): from 17 s (10 atoms, 200 k-points, 6 steps) to 73 s (20 atoms, 256 k-points, 4 steps) on 16 vCPUs (Intel Xeon), summing to 4.8 min.", "r²SCAN single point (10 atoms, 192 k-points, spin-polarised, light settings): 88 s on 4 vCPUs (Intel Xeon).", "r²SCAN single point, 3 runs (20 atoms, spin-polarised, light settings): from 57 s (96 k-points) to 64 s (128 k-points) on 16 vCPUs (Intel Xeon), summing to 3.0 min.", "r²SCAN single point with band energies (20 atoms, 256 k-points, bands at 77 k-points, spin-polarised): 73 s on 16 vCPUs (Intel Xeon).", "r²SCAN single point with density of states (20 atoms, 50 k-points, 400-point k-mesh for the density of states, spin-polarised): 27 s on 16 vCPUs (Intel Xeon).", "r²SCAN+SOC single point with density of states (20 atoms, 50 k-points, 400-point k-mesh for the density of states): 2.2 min on 16 vCPUs (Intel Xeon).", "Together these used 4.2 vCPU-hours."]}}